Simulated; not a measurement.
{"formula": "Ca2CeHfAs4", "space_group": "P2/m", "property": "spin–orbit splittings at the band edges", "method": {"name": "r²SCAN with spin–orbit coupling", "program": "dft", "known_error": "In our tests on 11 semiconductors with no atom heavier than tellurium, r²SCAN's split-off energies were typically 5% under the measured ones (in Carrier and Wei, arXiv:cond-mat/0403409), while its gaps are usually too narrow, and its spin splittings have had only one test against measurement (Sakano et al., arXiv:1205.3005)."}, "notes": ["The bands, and so the gap, were made self-consistent with spin–orbit coupling, with no atom moved.", "The crystal has an inversion, which with time reversal keeps every level twofold, so no band's spins are split.", "The remaining notes are on the crystal's structure and ground state.", "r²SCAN leaves the 4f electron of trivalent Ce at the Fermi level, which can make an insulator a metal. A partly filled 4f shell has several states in r²SCAN, and a calculation can end in one that is up to 0.1 eV per atom above the lowest."], "caution": "The crystal's structure or ground state is in some doubt; see the notes after the results.", "structure": {"cell": {"a": 7.088, "b": 4.094, "c": 7.191, "beta": 109.01}, "sites": [["Ca", "1a", 0, 0, 0], ["Ca", "1e", 0.5, 0.5, 0], ["Ce", "1f", 0, 0.5, 0.5], ["Hf", "1g", 0.5, 0, 0.5], ["As", "2m", 0.2574, 0, 0.7309], ["As", "2n", 0.2699, 0.5, 0.2747]], "relaxed_in": "r²SCAN", "starting_structure": "a calculated one from the Alexandria database"}, "values": {"r²SCAN_gap_without_the_coupling_eV": 0.35, "r²SCAN_gap_with_the_coupling_eV": 0.32, "valence_top_at": "Γ", "conduction_bottom_at": "Γ", "valence_split_off_energy_eV": 0.11, "valence_spin_splitting_meV": 0, "valence_spin_splitting_coefficient_α_eV_Å": 0, "conduction_spin_splitting_meV": 0, "conduction_spin_splitting_coefficient_α_eV_Å": 0}, "ground_state": {"method": "r²SCAN", "program": "dft", "energy_above_hull_meV_per_atom": 18, "magnetic_order": "none"}, "notes_on_the_results": {"notes": ["Without the coupling, the valence edge at Γ has three levels within 125 meV. With it, the second pair of levels there lies 53 meV lower than the first, and the third 183 meV lower. That fits one threefold level which the crystal field has split, with a split-off energy of 112 meV, though the levels' orbitals weren't examined.", "Without the coupling, the conduction edge isn't a threefold level that lies clear of the other bands, so it gets no split-off energy.", "The remaining notes are on the crystal's structure and ground state.", "In r²SCAN, a gap as narrow as this crystal's is often half the real one, or less.", "Its Ce comes out tetravalent, with no moment, which is doubtful in a compound without N, O, F or Cl: in our tests Ce was trivalent in all 30 such compounds that had a gap and a measured structure, though most of their formulas ask for that. So the real crystal, if it exists, may have moments on Ce, and then a narrower gap or none, whatever the method's usual error."]}, "run_times": {"this_property": ["r²SCAN+SOC single point with band energies (8 atoms, 80 k-points, with a search for the band edges over many further k-points): 19 s on 16 vCPUs (Intel Xeon)."]}}